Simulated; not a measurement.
{"formula": "Cs2AgCl5", "space_group": "I4mm", "property": "spin–orbit splittings at the band edges", "method": {"name": "r²SCAN with spin–orbit coupling", "program": "dft", "known_error": "In our tests on 11 semiconductors with no atom heavier than tellurium, r²SCAN's split-off energies were typically 5% under the measured ones (in Carrier and Wei, arXiv:cond-mat/0403409), while its gaps are usually too narrow, and its spin splittings have had only one test against measurement (Sakano et al., arXiv:1205.3005)."}, "notes": ["The bands, and so the gap, were made self-consistent with spin–orbit coupling, with no atom moved.", "Coordinates of k are in the reciprocal axes of the conventional cell."], "caution": "Some of these results are doubtful; see the notes after them.", "structure": {"cell": {"a": 7.214, "c": 9.885}, "sites": [["Cs", "4b", 0, 0.5, 0], ["Ag", "2a", 0, 0, 0.2306], ["Cl", "2a", 0, 0, 0.9488], ["Cl", "8c", 0.2297, 0.2297, 0.2536]], "relaxed_in": "r²SCAN+rVV10", "starting_structure": "a calculated one from the Alexandria database"}, "values": {"r²SCAN_gap_without_the_coupling_eV": 0.56, "r²SCAN_gap_with_the_coupling_eV": 0.55, "valence_top_at": "near k = (0.04, 0, 0)", "conduction_bottom_at": "near k = (0.46, 0.46, 0.5)", "valence_spin_splitting_meV": 5, "valence_spin_splitting_coefficient_α_eV_Å": 0.07, "conduction_spin_splitting_meV": 4}, "ground_state": {"method": "r²SCAN+rVV10", "program": "dft", "energy_above_hull_meV_per_atom": 59, "magnetic_order": "none"}, "notes_on_the_results": {"notes": ["r²SCAN's gap with the coupling, 0.55 eV, is well under HSE06's with spin–orbit coupling, 1.03, which can make the spin splittings many times too large.", "Without the coupling, neither edge is a threefold level that lies clear of the other bands, so no split-off energy is given.", "Spins at the valence edge: the band's two branches lie 4.6 meV apart. The edge lies 0.036 Å⁻¹ from Γ, where time reversal makes them meet, and 1.2 meV higher than the band there. Near Γ they part by 2αk, with a linear coefficient α of 0.07 eV Å across [0 0 1] and next to nothing along it. The spins circle round the point at right angles to k, in Rashba's pattern. Their component along any one axis makes up at most 50% of their squared length, with each direction of k weighted by its splitting squared. Rashba's pattern makes up 100% of the spins' squared length, with the same weights.", "Spins at the conduction edge: the band's two branches lie 3.9 meV apart. The edge is a valley away from the k-points at which time reversal makes them meet, so it has no linear coefficient.", "The remaining notes are on the crystal's structure and ground state.", "At its size, the gap in r²SCAN+rVV10 is typically 20 to 40% too narrow, by our tests, and can be under half the real one."]}, "run_times": {"this_property": ["r²SCAN single point, 2 runs (8 atoms): 13 s (75 k-points) and 16 s (144 k-points) on 4 vCPUs (Intel Xeon).", "r²SCAN single point with band energies, 2 runs (8 atoms, 5×5×5 k-mesh): 16 s (bands at 21 k-points) and 24 s (bands at 61 k-points) on 4 vCPUs (Intel Xeon).", "r²SCAN+SOC single point with band energies (8 atoms, 75 k-points, with a search for the band edges over many further k-points): 23 s on 16 vCPUs (Intel Xeon).", "Together these used 11 vCPU-minutes."]}}